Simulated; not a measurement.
{"formula": "Ba2MgGa2P4", "space_group": "C2/m", "property": "point defect", "of": {"defect": "Ba vacancy"}, "method": {"name": "HSE06 supercell at one k-point, with the atoms held where r²SCAN left them after a search in PBEsol, and corrected for its size", "program": "VASP 6.6.1, with our DFT code for the band gap and the permittivities, and pydefect 0.10.1 for the correction"}, "notes": ["Charges from +2 to −2 were calculated, in a supercell of 54 atoms whose images lie 10.6 Å apart. There, at one mean-value k-point, away from Γ, VASP relaxed 32 defect structures with PBEsol, and then, with r²SCAN, the best at each charge that the defect held. A relaxation stops, often at its first step in the second functional, once it is predicted to gain under 4 meV more in the first or 8 meV in the second, and that gain is counted. One that runs out of steps may have up to 50 meV left. The size correction (after Kumagai and Oba) uses a static permittivity of 18 to 36 by axis."], "caution": "Some of these results are doubtful; see the notes after them.", "values": {"host_band_gap_eV": 0.91, "stable_charges": null, "transition_levels": [{"charges": "+2/0", "above_valence_band_eV": null, "below_conduction_band_eV": null}, {"charges": "0/-2", "above_valence_band_eV": null, "below_conduction_band_eV": null}]}, "structure": {"cell": {"a": 15.57, "b": 3.944, "c": 7.37, "beta": 108.85}, "sites": [["Ba", "4i", 0.1223, 0, 0.5443], ["Mg", "2a", 0, 0, 0], ["Ga", "4i", 0.3335, 0, 0.0152], ["P", "4i", 0.214, 0, 0.1839], ["P", "4i", 0.4794, 0, 0.2307]], "relaxed_in": "r²SCAN", "starting_structure": "a calculated one from the Alexandria database"}, "ground_state": {"method": "r²SCAN", "program": "our DFT code", "energy_above_hull_meV_per_atom": 72, "magnetic_order": "none"}, "notes_on_the_results": {"notes": ["VASP then ran HSE06 on three of the defect's structures and on the perfect cell, with the atoms held. Those are the states that were stable in r²SCAN or might become so, and the hybrid hasn't tested any other charge. The valence-band top is the perfect cell's highest level, moved by r²SCAN's step from its k-point to the true top, and the gap of 0.9 eV is HSE06's by our DFT code.", "As the Fermi level rises through the gap, the defect's charge seems to go from +2 to 0, then −2. (+2/0) isn't settled, and came out 0.50 eV above the valence-band top and 0.42 eV below the conduction-band bottom. It takes more than one electron at once (negative U), and there the charge +1 lies 0.37 eV higher by a hydrogen-like estimate. (0/−2) isn't settled: at a charge of −1, its hole might trap itself in so polar a crystal, and no distortion that would trap it was calculated. Whatever that state's energy, the charges 0 and −2 cross 0.77 eV above the valence-band top and 0.14 eV below the conduction-band bottom. The charge of 0 may not be stable at all, since the state at a charge of −1 may lie lower.", "Counting from the valence-band top, the study from r²SCAN's energies, in the same gap, has (+2/0) at 0.49 eV; (0/−2) unsettled at 0.77 eV.", "At a charge of −2, its 7 nearest P (at first 3.29 to 3.40 Å away) move about 0.05 Å outwards, its 3 nearest Ba (at first 3.65 to 3.94 Å away) move by 0.2 to 0.5 Å inwards, its 3 nearest Ga (at first 3.67 to 3.94 Å away) move by under 0.05 Å on average, and its nearest Mg (at first 3.84 Å away) moves about 0.15 Å inwards. At a charge of 0, its 7 nearest P (at first 3.29 to 3.40 Å away) move by up to 0.6 Å outwards and 0.1 Å inwards, its 3 nearest Ba (at first 3.65 to 3.94 Å away) move by 0.1 to 0.5 Å inwards, its 3 nearest Ga (at first 3.67 to 3.94 Å away) move by under 0.05 Å on average, and its nearest Mg (at first 3.84 Å away) moves about 0.15 Å inwards, and two P have formed a bond of 2.31 Å. At a charge of +2, its 7 nearest P (at first 3.29 to 3.40 Å away) move by up to 0.6 Å outwards and 0.1 Å inwards, its 3 nearest Ba (at first 3.65 to 3.94 Å away) move by 0.1 to 0.5 Å inwards, its 3 nearest Ga (at first 3.67 to 3.94 Å away) move by under 0.05 Å on average, and its nearest Mg (at first 3.84 Å away) moves about 0.1 Å inwards, and 4 atoms have between them formed 2 P–P bonds of 2.32 Å.", "At a charge of +2 and 0 at least one starting structure didn't settle, or rearranged the whole cell, and is left out. At a charge of 0 or above, the vacancy's holes can bond the anions around it in many ways. So further starting structures brought those anions together, or moved one towards the empty site. The most promising new structures, if any, were also relaxed in r²SCAN, and count where it finds them clearly lower. A still lower one isn't ruled out.", "The remaining notes are on the crystal's structure and ground state.", "At its size, the gap in r²SCAN is typically 20 to 40% too narrow, by our tests, and can be under half the real one."], "on_the_method": {"known_error": "This sort of defect wasn't checked systematically, but donors' levels deeper than 0.1 eV were 0.3 eV from measured ones on average, and anion vacancies' 0.5 eV."}}, "run_times": {"this_property": ["Our DFT code, r²SCAN single point (9 atoms, 48 k-points): 11 s on 4 vCPUs (AMD EPYC).", "Our DFT code, HSE06 single point with band energies (9 atoms, 80 k-points, bands at 5 k-points): 2.4 min on 16 vCPUs (AMD EPYC).", "Our DFT code, r²SCAN single point with band energies (9 atoms, 96 k-points, bands at 4 k-points): 13 s on 4 vCPUs (AMD EPYC).", "Our DFT code, r²SCAN DFPT Γ-point phonons, permittivity and Born charges with their ground state (9 atoms, 135 k-points, 450-point k-mesh for the density and further k-points of its own for the field's response): 72 s on 16 vCPUs (AMD EPYC).", "pydefect, finite-size charge corrections, 23 runs: 2 to 3 s each on 4 vCPUs (AMD EPYC), summing to 50 s.", "Its runs, timed or not, include those on the perfect crystal, and the semilocal search for the defect's structures."]}}